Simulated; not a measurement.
{"formula": "CaSeF6", "space_group": "R-3", "property": "Bader charges", "method": {"name": "r²SCAN, with Bader's analysis of the density", "program": "our DFT code", "known_error": "In our tests on over 100 crystals, our DFT code's and VASP's mean charges of an element differed by 0.01 e in the median, and by about 0.3 e at most, in perchlorates, where our DFT code's match a calculation with all the electrons."}, "notes": ["A Bader charge is not an oxidation state: in a salt it's usually smaller, and in an alloy it also counts how the atoms share the space.", "Our own script averages the atoms' charges, and gives any maximum of the density on a bond between two like atoms of a non-metal or metalloid to those atoms.", "The remaining notes are on the crystal's structure and ground state.", "The gap of a halide in r²SCAN is typically 25 to 35% too narrow, by our tests."], "values": {"mean_charges_e": {"Ca": 1.72, "Se": 2.39, "F": -0.69}, "mean_basin_volumes_Å3": {"Ca": 12.1, "Se": 9.4, "F": 16.7}}, "structure": {"cell": {"a": 5.38, "c": 14.779}, "sites": [["Ca", "3a", 0, 0, 0], ["Se", "3b", 0, 0, 0.5], ["F", "18f", 0.03, 0.385, 0.2432]], "relaxed_in": "r²SCAN", "starting_structure": "a calculated one, made by putting other elements into a structure from the Materials Project or the Crystallography Open Database and relaxing it with the learned potential PET-OMat"}, "ground_state": {"method": "r²SCAN", "program": "our DFT code", "energy_above_hull_meV_per_atom": 114, "magnetic_order": "none"}, "run_times": {"this_property": ["Our DFT code, r²SCAN single point with Bader charges (8 atoms, 7×7×7 k-mesh): 10 s on 4 vCPUs (AMD EPYC)."]}}